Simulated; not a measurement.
{"formula": "MgFeF5", "space_group": "C2/c", "property": "refractive index and optical absorption", "method": {"name": "r²SCAN+U by independent particles, moved to HSE06's gap, without excitons, local fields, phonons or spin–orbit coupling", "program": "dft", "known_error": "We have no test on magnets, and in our tests on 54 other crystals with direct gaps over 1.2 eV, it missed the refractive index measured below the gap by 3% on average."}, "notes": ["In a magnet one shift for all transitions is crude, and those within an ion's own shell, which colour many such crystals, are missing.", "The onsets share the error of HSE06's gap. In our tests on 44 magnetic insulators of 3d metals, HSE06 missed the measured gap, mostly an edge of absorption, by 0.7 eV on average, and was usually too wide.", "The remaining notes are on the crystal's structure and ground state.", "In our tests on five chlorides and bromides, the gap in r²SCAN with a U was up to 1.5 eV too narrow. We have tested no fluoride, whose gap may be several eV too narrow.", "r²SCAN+U can choose the wrong magnetic order, or give one to a crystal that really has none."], "values": {"refractive_index_at_long_wavelengths": 1.48, "electronic_permittivity": 2.19, "refractive_index_at_589_nm": 1.5, "refractive_index_at_589_nm_by_polarisation": {"at 3° from c": 1.47, "nearly perpendicular to the bc plane": 1.51, "nearly perpendicular to the ac plane": 1.51}, "birefringence_at_long_wavelengths": 0.041, "birefringence_at_589_nm": 0.045, "abbe_number": 44, "onset_of_direct_absorption_at_1_per_μm_eV": 5.1, "onset_above_band_gap_eV": 0.06, "onset_of_direct_absorption_at_10_per_μm_eV": 5.81, "direct_absorption_at_589_nm_per_μm": 0, "efficiency_of_an_ideal_solar_cell_0.5_μm_thick_by_direct_absorption_percent": 0.0}, "structure": {"cell": {"a": 8.471, "b": 6.111, "c": 7.418, "beta": 116.46}, "sites": [["Mg", "4e", 0, 0.4712, 0.25], ["Fe", "4a", 0, 0, 0], ["F", "4e", 0, 0.1227, 0.25], ["F", "8f", 0.0229, 0.304, 0.952], ["F", "8f", 0.2476, 0.0396, 0.6364]], "relaxed_in": "r²SCAN+U (U = 2.5 eV on Fe)", "starting_structure": "a calculated one from the Materials Project"}, "ground_state": {"method": "r²SCAN+U", "program": "dft", "energy_above_hull_meV_per_atom": 61, "magnetic_order": "antiferromagnetic"}, "notes_on_the_results": {"notes": ["Every transition is moved up by 1.33 eV, which makes the least direct gap 5.05 eV, as in HSE06. That is also its band gap, to within 0.02 eV.", "The transition across r²SCAN+U's least direct gap is weak: its Kane energy 2|p|²/m is 0.01 eV, as a mean over polarisations. That is summed over the 2 transitions within about 0.03 eV of the lowest. No transition at that point up to 3.0 eV higher has a mean Kane energy of 1 eV.", "Some polarisation reaches 1 per μm at 5.05 eV, and at 5.66 eV all of them do, a spread of 0.61 eV. The first polarisation lies at 13° from b and the last at 25° from b, 33° apart. In between, the strongest absorption falls back to 0.65 per μm, at 5.62 eV.", "Up to 12 eV, the mean ε₂, smoothed by 0.1 eV, has peaks of 1.9 at 6.2 eV, 1.6 at 6.7 eV, 1.4 at 9.3 eV and 0.77 at 10.3 eV."]}, "run_times": {"this_property": ["HSE06 single point with band energies (28 atoms, 18 k-points, bands at 7 k-points, spin-polarised): 30 s on 16 vCPUs (AMD EPYC 9R45).", "r²SCAN+U single point with independent-particle optics (28 atoms, 144 k-points, 72-point k-mesh for the optics, 220 bands, k·p interpolation between the k-points, spin-polarised): 1.9 min on 16 vCPUs (AMD EPYC).", "r²SCAN+U single point with independent-particle optics (28 atoms, 144 k-points, 1 k-point for the optics, 66 empty bands, spin-polarised): 98 s on 16 vCPUs (AMD EPYC).", "Together these used 65 vCPU-minutes."]}}